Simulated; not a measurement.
{"formula": "SrBi3Ru4O14", "space_group": "C2", "property": "relaxed structure and formation energy", "method": {"name": "r²SCAN", "program": "dft", "known_error": "On oxides and halides in our tests, it missed measured formation enthalpies by 0.07 eV per atom and volumes by 1% on average. Its competing phases and elements may have used any of our builds. Put on one zero, their energies agreed within 0.13 meV per atom in nine of ten, but about one magnetic run in fifty ended in another state."}, "notes": ["The values with spin–orbit coupling rest on a further run, with no atom moved and the spins started along c. All the others leave it out. In our tests on four compounds of Pb, formation energies lay 0.12 eV per atom below measured enthalpies on average without the coupling, and 0.03 below with it.", "The hull is built from a list of measured and predicted phases of these elements, in the same method. Most of those were relaxed by a learned potential and then loosely by DFT, which in a few left the potential's cell as it was.", "In our tests the cohesive energies of 22 transition metals missed by 0.4 eV per atom on average, and a compound carries its elements' errors in proportion.", "Without spin–orbit coupling, which lowers free atoms of Tl, Pb, Bi and Po, the cohesive energy is too high.", "The states at the Fermi level are averaged over about 0.1 eV.", "A label such as Bi1 counts that element's sites, in the structure's order.", "A non-collinear magnetic order, of which none was calculated, may be lower.", "Without a U, r²SCAN can turn an insulating oxide or halide with moments into a metal.", "The magnetic orders were compared without spin–orbit coupling, which is strong on Ru, and can change which is lowest.", "r²SCAN can give a metal moments that are too large, or that the real one lacks, and can choose the wrong order."], "values": {"formation_energy_eV_per_atom": -1.433, "energy_above_hull_meV_per_atom": 0, "cohesive_energy_eV_per_atom": 4.78, "band_gap_eV": 0.0, "states_at_fermi_level_per_eV_per_atom": 0.21, "unenhanced_sommerfeld_coefficient_mJ_per_K2_per_mol_of_atoms": 0.5, "density_g_per_cm3": 8.01, "volume_Å3_per_atom": 12.65, "magnetic_order": "ferrimagnetic", "kind_of_order_is_decided_in_this_method": true, "net_moment_μB_per_formula_unit": 0.67, "formation_energy_with_spin_orbit_eV_per_atom": -1.37, "band_gap_with_spin_orbit_eV": 0.0, "states_at_fermi_level_with_spin_orbit_per_eV_per_atom": 0.2, "dimensions_of_bonding": 3, "is_polar": true, "nearest_neighbours_Å": {"Ru–O": 1.96, "Bi–O": 2.22, "Sr–O": 2.33}, "neighbours": {"Sr": "8 O (2 at 2.33 and 6 at 2.61 to 2.66 Å, the nearest two 178° apart)", "Bi1 and Bi2": "8 O at 2.22 to 2.83 Å", "Ru1, Ru2 and Ru3": "6 O at 1.96 to 2.01 Å [RuO₆ octahedron, angles 83 to 97°]", "O1, O2 and O3": "2 Ru at 1.97 to 2.00 Å (134 to 135° apart) and 2 Bi (1 at 2.35 to 2.42 and 1 at 2.77 to 2.83 Å)", "O4, O6 and O7": "2 Ru at 1.96 to 2.01 Å (133 to 136° apart), 1 Bi at 2.49 to 2.62 Å and 1 Sr at 2.61 to 2.66 Å", "O5": "3 Bi (1 at 2.22 and 2 at 2.23 Å) and 1 Sr at 2.33 Å"}, "shortest_distances_of_other_pairs_Å": {"Bi–Ru": 3.46, "Sr–Ru": 3.65, "Ru–Ru": 3.66, "Sr–Bi": 3.66, "Bi–Bi": 3.68}, "lowest_mixture_of_other_formulas": [{"formula": "Bi3Ru3O11", "space_group": "Pn-3", "share_of_atoms": 0.773, "formation_energy_eV_per_atom": -1.236, "structure_is_from": "the Materials Project"}, {"formula": "SrRuO3", "space_group": "Pnma", "share_of_atoms": 0.227, "formation_energy_eV_per_atom": -2.052, "structure_is_from": "the Materials Project"}], "energy_above_that_mixture_meV_per_atom": -11}, "structure": {"cell": {"a": 12.665, "b": 7.347, "c": 7.313, "beta": 125.09}, "sites": [["Sr", "2a", 0, 0, 0], ["Bi", "2b", 0, 0.9782, 0.5], ["Bi", "4c", 0.2342, 0.2706, 0.9759], ["Ru", "2a", 0, 0.5033, 0], ["Ru", "2b", 0, 0.5026, 0.5], ["Ru", "4c", 0.2492, 0.7532, 0.4986], ["O", "4c", 0.0739, 0.4962, 0.8227], ["O", "4c", 0.1219, 0.7027, 0.5688], ["O", "4c", 0.127, 0.3087, 0.5794], ["O", "4c", 0.1295, 0.6956, 0.1805], ["O", "4c", 0.1305, 0.0057, 0.8705], ["O", "4c", 0.1298, 0.3091, 0.1771], ["O", "4c", 0.1733, 0.0024, 0.4317]], "relaxed_in": "r²SCAN", "before_relaxation": {"source": "a guess, made by putting other elements into another crystal's structure, and relaxing or resizing it with learned potentials", "space_group": "P1", "cell": {"a": 7.298, "b": 7.307, "c": 7.308, "alpha": 60.29, "beta": 60.3, "gamma": 60.32}, "sites": [["Sr", "1a", 0, 0, 0], ["Bi", "1a", 0.0312, 0.5053, 0.9513], ["Bi", "1a", 0.5079, 0.9694, 0.0044], ["Bi", "1a", 0.9874, 0.0488, 0.4885], ["Ru", "1a", 0.0137, 0.511, 0.4903], ["Ru", "1a", 0.5071, 0.5024, 0.0013], ["Ru", "1a", 0.5121, 0.5114, 0.4981], ["Ru", "1a", 0.5146, 0.009, 0.4898], ["O", "1a", 0.1373, 0.1361, 0.1184], ["O", "1a", 0.1846, 0.1829, 0.5611], ["O", "1a", 0.192, 0.5712, 0.5764], ["O", "1a", 0.1929, 0.5717, 0.1776], ["O", "1a", 0.4314, 0.447, 0.8152], ["O", "1a", 0.4446, 0.8346, 0.8235], ["O", "1a", 0.4461, 0.8293, 0.4164], ["O", "1a", 0.5725, 0.1922, 0.1806], ["O", "1a", 0.5827, 0.5892, 0.1708], ["O", "1a", 0.5931, 0.1847, 0.5675], ["O", "1a", 0.8308, 0.828, 0.4357], ["O", "1a", 0.8325, 0.4281, 0.4324], ["O", "1a", 0.8398, 0.4422, 0.8214], ["O", "1a", 0.8772, 0.8741, 0.8541]]}}, "notes_on_the_results": {"notes": ["DFT reaches this structure both by itself and after a learned potential has taken the relaxation's first steps. No distortion of lower symmetry was looked for, except any that an order of spins or orbitals brings, so the crystal may be unstable against one.", "The crystal's relaxation began in space group P1 with 22 atoms in the primitive cell, and ended within 0.03 Å of the higher symmetry of space group C2.", "Through its 8 O, Sr shares edges with 6 Bi and 6 Ru. Through its 8 O, each Bi shares edges with 2 Sr, 4 Bi and 6 Ru. Through their 6 O, Ru1 and Ru3 each share edges with 2 Sr and 4 Bi, and corners with 6 Ru (Ru–O–Ru 133 to 136°). Through its 6 O, Ru2 shares edges with 6 Bi, and corners with 6 Ru (Ru–O–Ru 134 to 135°).", "The formation energy is relative to fcc Sr (ferromagnetic in r²SCAN, unlike the real metal; the moments lower that metal by about 8 meV per Sr atom), rhombohedral Bi, hcp Ru and O₂ molecules.", "No other structure of this formula was found to lie lower."]}, "run_times": {"relaxation_and_ground_state": ["The learned potential PET-MAD, first guess at the structure, which DFT may not use (22 atoms): 17 s on 4 vCPUs (AMD EPYC).", "r²SCAN single point, 13 runs: from 9 s (22 atoms, 105 k-points, light settings) to 69 s (44 atoms, 60 k-points, spin-polarised, light settings) on 16 vCPUs (AMD EPYC), summing to 7.0 min.", "r²SCAN relaxation, with its SCF unconverged (22 atoms, 5×5×5 k-mesh, spin-polarised): 5.6 min on 16 vCPUs (AMD EPYC).", "r²SCAN relaxation, unconverged (22 atoms, 5×5×5 k-mesh, spin-polarised, 30 steps): 73 min on 32 vCPUs (AMD EPYC).", "r²SCAN relaxation (22 atoms, 5×5×5 k-mesh, spin-polarised, 7 steps): 8.6 min on 16 vCPUs (AMD EPYC).", "r²SCAN single point (22 atoms, 36 k-points, spin-polarised): 3.1 min on 16 vCPUs (AMD EPYC).", "r²SCAN relaxation, 13 runs: from 51 s (22 atoms, 60 k-points, spin-polarised, 6 steps) to 8.3 min (44 atoms, 72 k-points, spin-polarised, 16 steps) on 16 vCPUs (AMD EPYC), summing to 52 min.", "r²SCAN single point with band energies (22 atoms, 384 k-points, bands at 421 k-points, spin-polarised): 3.2 min on 16 vCPUs (AMD EPYC).", "r²SCAN single point with density of states (22 atoms, 4×4×4 k-mesh, 8×8×8 k-mesh for the density of states, spin-polarised): 62 s on 16 vCPUs (AMD EPYC).", "r²SCAN+SOC single point with density of states (22 atoms, 4×4×4 k-mesh, 8×8×8 k-mesh for the density of states): 5.2 min on 16 vCPUs (AMD EPYC).", "Together these used 62 vCPU-hours."]}}